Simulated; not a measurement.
{"formula": "TiWCr4", "space_group": "F-43m", "property": "relaxed structure and formation energy", "method": {"name": "r²SCAN", "program": "dft", "known_error": "On alloys and other crystals with few anions or none in our tests, it missed measured formation enthalpies by 0.05 eV per atom and volumes by 1.5% on average. Its competing phases and elements may have used any of our builds. Put on one zero, their energies agreed within 0.13 meV per atom in nine of ten, but about one magnetic run in fifty ended in another state."}, "notes": ["A learned potential took the relaxation's first steps, and DFT finished it. No distortion of lower symmetry was looked for, except any that an order of spins or orbitals brings, so the crystal may be unstable against one.", "The values with spin–orbit coupling rest on a further run, with no atom moved. All the others leave it out.", "The hull is built from a list of measured and predicted phases of these elements, in the same method. Most of those were relaxed by a learned potential and then loosely by DFT, which in a few left the potential's cell as it was.", "In our tests the cohesive energies of 22 transition metals missed by 0.4 eV per atom on average, and a compound carries its elements' errors in proportion.", "The states at the Fermi level are averaged over about 0.1 eV.", "The formation energy is relative to ω-Ti (lower in r²SCAN than its usual form), bcc W and antiferromagnetic bcc Cr.", "Our list of phases has no other structure of this formula, so none was compared.", "r²SCAN puts the magnetic metals Cr, Fe and Co too low in energy beside many of their compounds, so one that has been made can seem unstable, most of all where that element is among its competing phases. In our tests, the formation energies of CoSb, Co₂P, Zr₂Co, HfCo₂, FeGe, FeSi and Cr₃Si lay about 0.1 to 0.2 eV per atom above measured ones, but those of Pt's alloys with Cr or Fe (CrPt₃, FePt, FePt₃ and Fe₃Pt) lay about as far below."], "structure": {"cell": {"a": 6.786}, "sites": [["Ti", "4a", 0, 0, 0], ["W", "4c", 0.25, 0.25, 0.25], ["Cr", "16e", 0.6248, 0.6248, 0.6248]], "relaxed_in": "r²SCAN", "before_relaxation": {"source": "a calculated one from the Alexandria database", "space_group": "F-43m", "cell": {"a": 6.826}, "sites": [["Ti", "4a", 0, 0, 0], ["W", "4c", 0.25, 0.25, 0.25], ["Cr", "16e", 0.6248, 0.6248, 0.6248]]}}, "values": {"formation_energy_eV_per_atom": 0.144, "energy_above_hull_meV_per_atom": 162, "cohesive_energy_eV_per_atom": 4.29, "band_gap_eV": 0.0, "states_at_fermi_level_per_eV_per_atom": 0.88, "unenhanced_sommerfeld_coefficient_mJ_per_K2_per_mol_of_atoms": 2.08, "density_g_per_cm3": 9.35, "volume_Å3_per_atom": 13.02, "magnetic_order": "none", "formation_energy_with_spin_orbit_eV_per_atom": 0.148, "band_gap_with_spin_orbit_eV": 0.0, "states_at_fermi_level_with_spin_orbit_per_eV_per_atom": 0.89, "dimensions_of_bonding": 3, "is_polar": false, "nearest_neighbours_Å": {"Cr–Cr": 2.4, "Ti–Cr": 2.81, "W–Cr": 2.81}, "neighbours": {"Ti": "12 Cr at 2.81 Å and 4 W at 2.94 Å", "W": "12 Cr at 2.81 Å and 4 Ti at 2.94 Å", "Cr": "6 Cr at 2.40 Å, 3 W at 2.81 Å and 3 Ti at 2.81 Å [icosahedron]"}, "lowest_mixture_of_other_formulas": [{"formula": "Cr", "share_of_atoms": 0.667}, {"formula": "TiW4", "space_group": "R-3m", "share_of_atoms": 0.208, "formation_energy_eV_per_atom": -0.085, "structure_is_from": "our own calculations"}, {"formula": "Ti", "share_of_atoms": 0.125}], "energy_above_that_mixture_meV_per_atom": 162}, "notes_on_the_results": {"notes": ["No lower state came from starting with parallel or opposed spins."]}, "run_times": {"relaxation_and_ground_state": ["The learned potential PET-OMat, first guess at the structure, which DFT may not use (6 atoms): 10 s on 4 vCPUs (AMD EPYC).", "r²SCAN single point, 19 runs: from 5 s (6 atoms, 432 k-points, light settings) to 45 s (12 atoms, 216 k-points, spin-polarised, light settings) on 4 vCPUs (AMD EPYC), summing to 6.5 min.", "r²SCAN relaxation (6 atoms, 8×8×8 k-mesh, 4 steps): 10 s on 4 vCPUs (AMD EPYC).", "r²SCAN relaxation, 2 runs (12 atoms, 216 k-points, spin-polarised): 42 s (7 steps) and 52 s (9 steps) on 16 vCPUs (AMD EPYC).", "r²SCAN single point with band energies (6 atoms, 8×8×8 k-mesh, bands at 108 k-points): 12 s on 4 vCPUs (AMD EPYC).", "r²SCAN single point with density of states (6 atoms, 6×6×6 k-mesh, 12×12×12 k-mesh for the density of states): 9 s on 4 vCPUs (AMD EPYC).", "r²SCAN+SOC single point with density of states (6 atoms, 6×6×6 k-mesh, 12×12×12 k-mesh for the density of states): 9 s on 16 vCPUs (AMD EPYC).", "Together these used 56 vCPU-minutes."]}}